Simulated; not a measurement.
{"formula": "Cs3Tb2YSe6", "space_group": "C2/m", "property": "relaxed structure and formation energy", "method": {"name": "r²SCAN+rVV10", "program": "our DFT code"}, "notes": ["A learned potential took the relaxation's first steps, and DFT finished it. No distortion of lower symmetry was looked for, except any that an order of spins or orbitals brings, so the crystal may be unstable against one.", "The hull is built from a list of measured and predicted phases of these elements, in the same method. Most of those were relaxed by a learned potential and then loosely by DFT, which in a few left the potential's cell as it was.", "A label such as Cs1 counts that element's sites, in the structure's order.", "The formation energy is relative to bcc Cs, hcp Tb (taken without spin, though weak 5d moments would lower that metal by about 20 meV per atom in r²SCAN with 4f frozen), hcp Y (ferromagnetic in r²SCAN+rVV10, unlike the real metal; the moments lower that metal by about 40 meV per Y atom) and trigonal Se.", "Our list of phases has no other structure of this formula, so none was compared.", "Tb is calculated as trivalent, with its 4f electrons held in the core, so their moment and levels are left out. Its PAW file is pslibrary's, regenerated with an added f projector that was set by agreement with VASP.", "Holding 4f in the core leaves false steps in formation energy from one lanthanide to the next. The energy above the hull mostly cancels these steps. A frozen 4f shell overstates the lanthanides' contraction. In our r²SCAN tests against measured cells, insulators' volumes were typically 2% too large with Pr or Nd and 1 to 2% too small with Dy to Tm, against 0.5% too large with Y, La or Lu.", "The gap in r²SCAN+rVV10 is usually too narrow, but the 4f levels that are left out, above all Pr's and Tb's, can really lie inside a wide gap, and make the real one narrower still."], "structure": {"cell": {"a": 7.307, "b": 12.661, "c": 8.663, "beta": 106.32}, "sites": [["Cs", "2a", 0, 0, 0], ["Cs", "4g", 0, 0.3331, 0], ["Tb", "4h", 0, 0.1666, 0.5], ["Y", "2d", 0, 0.5, 0.5], ["Se", "4i", 0.2295, 0, 0.6874], ["Se", "8j", 0.2288, 0.3336, 0.6873]], "relaxed_in": "r²SCAN+rVV10", "before_relaxation": {"source": "a calculated one from the Alexandria database", "space_group": "C2/m", "cell": {"a": 7.413, "b": 12.839, "c": 8.735, "beta": 106.43}, "sites": [["Cs", "2a", 0, 0, 0], ["Cs", "4g", 0, 0.3331, 0], ["Tb", "4h", 0, 0.1666, 0.5], ["Y", "2d", 0, 0.5, 0.5], ["Se", "4i", 0.2293, 0, 0.6862], ["Se", "8j", 0.2284, 0.3336, 0.686]]}}, "values": {"formation_energy_eV_per_atom": -2.045, "energy_above_hull_meV_per_atom": 2, "band_gap_eV": 2.1, "gap_is_direct": false, "least_direct_gap_eV": 2.51, "density_g_per_cm3": 5.52, "volume_Å3_per_atom": 32.05, "magnetic_order_without_4f_moments": "none", "dimensions_of_bonding": 3, "is_polar": false, "nearest_neighbours_Å": {"Tb–Se": 2.89, "Y–Se": 2.89, "Cs–Se": 3.56}, "neighbours": {"Cs1": "6 Se at 3.56 Å", "Cs2": "6 Se at 3.56 Å", "Tb": "6 Se at 2.89 Å [TbSe₆ octahedron, angles 86 to 94°]", "Y": "6 Se at 2.89 Å [YSe₆ octahedron, angles 86 to 94°]", "Se1": "1 Y at 2.89 Å, 2 Tb at 2.89 Å and 3 Cs at 3.56 Å", "Se2": "1 Y at 2.89 Å, 2 Tb at 2.89 Å and 3 Cs at 3.56 Å"}, "lowest_mixture_of_other_formulas": [{"formula": "CsTbSe2", "space_group": "P6_3/mmc", "share_of_atoms": 0.667, "formation_energy_eV_per_atom": -2.048, "structure_is_by_analogy": true}, {"formula": "CsYSe2", "space_group": "R-3m", "share_of_atoms": 0.333, "formation_energy_eV_per_atom": -2.045, "structure_is_by_analogy": true}], "energy_above_that_mixture_meV_per_atom": 2}, "notes_on_the_results": {"notes": ["Through its 6 Se, Tb shares edges with 3 Tb and 3 Y. Through its 6 Se, Y shares edges with 6 Tb. That count leaves out Cs.", "No moments survive from a start with parallel spins.", "The band gap is indirect, from Γ to the zone-boundary point k = (0, 1, 0). The least direct gap lies at a point near k = (0.51, 0.3, −0.45). Here k is in the reciprocal axes of the conventional cell."], "on_the_method": {"known_error": "On compounds with a large volume per atom in our tests, it missed measured formation enthalpies by 0.06 eV per atom and volumes by 1.7% on average. Its competing phases and elements may have used any of our builds. Put on one zero, their energies agreed within 0.13 meV per atom in nine of ten, but about one magnetic run in fifty ended in another state."}}, "run_times": {"relaxation_and_ground_state": ["The learned potential PET-OMat, first guess at the structure, which DFT may not use (12 atoms): 9 s on 4 vCPUs (AMD EPYC).", "Our DFT code, r²SCAN+rVV10 single point (12 atoms, 3×3×3 k-mesh, spin-polarised): 36 s on 4 vCPUs (Intel Xeon).", "Our DFT code, r²SCAN+rVV10 single point (12 atoms, 100 k-points): 16 s on 16 vCPUs (Intel Xeon).", "Our DFT code, r²SCAN+rVV10 relaxation (12 atoms, 3×3×3 k-mesh, 4 steps): 12 s on 16 vCPUs (Intel Xeon).", "Our DFT code, r²SCAN+rVV10 single point with band energies, 3 runs (12 atoms, 30 k-points): from 8 s (bands at 51 k-points) to 16 s (bands at 52 k-points) on 16 vCPUs (Intel Xeon), summing to 36 s.", "Together these used 20 vCPU-minutes."]}}